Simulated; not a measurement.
{"formula": "Cu6Zn2Ge", "space_group": "P-1", "property": "relaxed structure and formation energy", "method": {"name": "r²SCAN", "program": "dft", "known_error": "On alloys and other crystals with few anions or none in our tests, it missed measured formation enthalpies by 0.05 eV per atom and volumes by 1.5% on average. Its competing phases and elements may have used any of our builds. Put on one zero, their energies agreed within 0.13 meV per atom in nine of ten, but about one magnetic run in fifty ended in another state."}, "notes": ["A learned potential took the relaxation's first steps, and DFT finished it. No distortion of lower symmetry was looked for, except any that an order of spins or orbitals brings, so the crystal may be unstable against one.", "The hull is built from a list of measured and predicted phases of these elements, in the same method. Most of those were relaxed by a learned potential and then loosely by DFT, which in a few left the potential's cell as it was.", "In our tests the cohesive energies of 22 transition metals missed by 0.4 eV per atom on average, and a compound carries its elements' errors in proportion.", "The states at the Fermi level are averaged over about 0.1 eV.", "A label such as Cu1 counts that element's sites, in the structure's order.", "The formation energy is relative to fcc Cu, hcp Zn and diamond Ge.", "Our list of phases has no other structure of this formula, so none was compared."], "structure": {"cell": {"a": 4.458, "b": 4.494, "c": 6.864, "alpha": 72.36, "beta": 70.96, "gamma": 59.96}, "sites": [["Cu", "2i", 0.1004, 0.785, 0.6652], ["Cu", "2i", 0.3319, 0.3334, 0.9992], ["Cu", "2i", 0.4388, 0.1127, 0.6657], ["Zn", "2i", 0.2382, 0.5434, 0.3407], ["Ge", "1a", 0, 0, 0]], "relaxed_in": "r²SCAN", "before_relaxation": {"source": "a calculated one from the Alexandria database", "space_group": "P-1", "cell": {"a": 4.464, "b": 4.601, "c": 6.786, "alpha": 73.59, "beta": 74.81, "gamma": 61.31}, "sites": [["Cu", "2i", 0.089, 0.7833, 0.6668], ["Cu", "2i", 0.3333, 0.3317, 0.9977], ["Cu", "2i", 0.4285, 0.1112, 0.6659], ["Zn", "2i", 0.2505, 0.5412, 0.3394], ["Ge", "1a", 0, 0, 0]]}}, "values": {"formation_energy_eV_per_atom": -0.024, "energy_above_hull_meV_per_atom": 44, "cohesive_energy_eV_per_atom": 3.38, "band_gap_eV": 0.0, "states_at_fermi_level_per_eV_per_atom": 0.26, "unenhanced_sommerfeld_coefficient_mJ_per_K2_per_mol_of_atoms": 0.61, "density_g_per_cm3": 8.76, "volume_Å3_per_atom": 12.32, "magnetic_order": "none", "dimensions_of_bonding": 3, "is_polar": false, "nearest_neighbours_Å": {"Cu–Zn": 2.53, "Cu–Cu": 2.55, "Cu–Ge": 2.58}, "neighbours": {"Cu1": "4 Zn at 2.53 to 2.61 Å, 7 Cu at 2.55 to 2.66 Å and 1 Ge at 2.58 Å [cuboctahedron]", "Cu2": "7 Cu at 2.56 to 2.66 Å, 3 Ge (2 at 2.58 and 1 at 2.59 Å) and 2 Zn at 2.60 and 2.62 Å [cuboctahedron]", "Cu3": "4 Zn at 2.54 to 2.62 Å, 7 Cu at 2.55 to 2.65 Å and 1 Ge at 2.59 Å [cuboctahedron]", "Zn": "10 Cu at 2.53 to 2.62 Å, 1 Zn at 2.59 Å and 1 Ge at 2.71 Å [cuboctahedron]", "Ge": "10 Cu (6 at 2.58 and 4 at 2.59 Å) and 2 Zn at 2.71 Å [cuboctahedron]"}, "lowest_mixture_of_other_formulas": [{"formula": "Cu3Zn", "space_group": "Pm-3m", "share_of_atoms": 0.889, "formation_energy_eV_per_atom": -0.076, "structure_is_by_analogy": true}, {"formula": "Ge", "share_of_atoms": 0.111}], "energy_above_that_mixture_meV_per_atom": 44}, "notes_on_the_results": {"notes": ["No lower state came from starting with parallel spins."]}, "run_times": {"relaxation_and_ground_state": ["The learned potential PET-MAD, first guess at the structure, which DFT may not use (9 atoms): 11 s on 4 vCPUs (Intel Xeon).", "r²SCAN single point, 5 runs (9 atoms): from 15 s (90 k-points, spin-polarised) to 44 s (847 k-points) on 4 vCPUs, summing to 1.9 min.", "r²SCAN relaxation (9 atoms, 420 k-points, 6 steps): 4 s on one H100 GPU.", "r²SCAN relaxation (9 atoms, 847 k-points, 5 steps): 48 s on 16 vCPUs (AMD EPYC).", "r²SCAN single point with band energies (9 atoms, 450 k-points, bands at 1,028 k-points): 28 s on 16 vCPUs (AMD EPYC).", "Together these used 29 vCPU-minutes and 4 s of an H100."]}}